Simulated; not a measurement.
{"material": "amorphous SiO₂/largely crystalline HfO₂ with an oxide layer of In, at 3.6×10¹⁴ cations/cm²", "family": "thinner and thicker dipole layers between amorphous silica and largely crystalline hafnia", "design": {"dopant": "In", "codopant": null, "share": 50, "cations": 4}, "added_cations_1e14_per_cm2": {"In": 3.63}, "method": "Learned potentials made this structure. NEP89 quenched the two films, and PET-MAD relaxed them, and then, with every mass set to 25 u, melted the middle of the stack at 5000 K, held it at 3200 K for 4.5 ps, cooled it to 1400 K in 9 ps and then to 100 K, and relaxed it. r²SCAN at 500 eV (PAW, Γ point, dipole correction) then relaxed it for up to 12 steps, towards 0.12 eV/Å. Atoms tagged 0 stayed where the potentials put them, and those tagged 2 moved as one body. The undoped stacks' and crystalline oxides' values were calculated beforehand in the DFT code, with the same PAW files. A threshold shift is the vacuum step of a blank, which is the same stack with a layer of HfO₂, less this stack's. The blank's layer has as many cations as this one. What HSE06 adds to the blank is taken from a blank with eight. No cell was tested for whether bonds still join the silica to the hafnia.", "check_against_measurements": "At this dose the method failed its check. With La, Al and Y, mean shifts from the blank were 0.165 V off, where predicting no shift gives 0.166, though the three came out in the measured order. From the stack with no layer, which wasn't the check's zero, they were 0.05 V off. The measured values were interpolated or scaled from other doses, and the other elements and quantities are unchecked at this one. No measured shift was compared for In.", "limits": "There is no silicon channel, gate metal or fixed charge, and the layer was put at the interface by hand. The potentials have no explicit long-range electrostatics. PET-MAD's energies favour large dipoles more than r²SCAN's do, so it probably exaggerates differences between layers. The slab's free faces can set its gap. The melt's height is fixed by an assumed volume for each oxide, which the added thickness mostly repeats.", "note": "This is one small glass. Its step scatters from glass to glass by 0.6 to 1.2 V, depending on the layer, so only the mean of many is a prediction. A state's shares are as the DFT code divides it among the atoms, and another division would give other shares.", "zero_of_the_shifts": "The blank only adds HfO₂ to HfO₂, which should shift nothing, yet its vacuum step lies 0.21 ± 0.05 V from that of the stack with no layer, for an unknown cause. So the zero of these shifts is unsure by about that much, and those from the blank were mostly more negative than the measured ones. This layer's mean shift is negative from the blank and positive from the stack with no layer, so the calculation doesn't show which way it moves a threshold.", "threshold_shift_of_all_cells_V": {"mean": -0.152, "standard_error": 0.062, "cells": 127, "mean_from_the_stack_with_no_layer": 0.06}, "r2SCAN": {"vacuum_step_hafnia_less_silica_eV": -0.646, "slab_gap_eV": 2.807, "highest_filled_state_shares": {"Si": 0.0, "O": 0.94, "Hf": 0.02, "In": 0.03}, "lowest_empty_state_shares": {"Si": 0.07, "O": 0.59, "Hf": 0.04, "In": 0.3}, "threshold_shift_V": -0.536, "largest_force_left_eV_per_angstrom": 0.079, "dopants": {"In": {"effective_coordination_number": 4.16, "oxygen_bond_angstrom": 2.088, "share_of_its_oxygens_on_Si": 0.5, "share_of_its_oxygens_on_Hf": 0.56}}, "Si_O_Si_bridges": 45, "oxygens_on_one_Si": 6, "O_O_bonds": 0}, "structure_from_the_learned_potentials": {"cell_angstrom": [10.5, 10.5, 28.0], "elements": "Si Si O O O Si O Si Si O O Si O O Si O O O O O O Si O O Si Si Si Si O O O Si O O O O Si O Si O O O O O Si O O O Si O O Si O Si O O Si O O O Si O Si O O O O O Si O Si O O O O Hf O Hf O Hf O O Hf O Hf Hf O O Hf O O O Hf O Hf O Hf O O O Hf O Hf O Hf Hf O Hf O O O O O O O O O O O O Hf O O O O Hf Hf O O Hf O O O Hf Hf Hf O Hf O O Hf O O O In In O In O O O O In O", "tags": "0110110001000111101101101011110110011101111111001001001110100000110001002121111122221222211212122111112211122121112121212212121212222122211122111111111111", "positions_angstrom": [[5.265, 9.789, 6.346], [7.488, 5.785, 9.371], [0.012, 6.533, 13.632], [4.364, 3.748, 6.751], [8.572, 5.226, 10.435], [2.657, 3.16, 13.532], [2.082, 4.79, 7.402], [4.171, 7.804, 8.36], [0.012, 1.104, 7.073], [2.61, 1.821, 12.558], [4.382, 6.175, 8.079], [0.307, 8.926, 6.082], [2.952, 1.602, 7.556], [9.122, 0.113, 11.194], [9.218, 7.634, 13.714], [6.572, 0.264, 11.95], [5.74, 5.728, 12.545], [5.263, 8.869, 7.724], [8.39, 2.106, 12.533], [10.081, 8.82, 12.969], [6.665, 4.502, 8.872], [3.969, 8.362, 11.524], [1.771, 2.925, 9.294], [0.81, 10.486, 6.185], [10.246, 10.335, 12.326], [8.231, 9.89, 6.319], [0.231, 5.118, 12.756], [6.57, 6.952, 11.936], [1.998, 9.648, 15.026], [3.785, 9.931, 12.087], [0.596, 0.721, 8.571], [8.374, 3.25, 13.641], [2.26, 2.665, 15.024], [3.448, 6.298, 5.71], [4.139, 8.991, 5.42], [7.934, 7.276, 12.768], [2.624, 0.506, 11.635], [7.488, 2.022, 10.087], [2.056, 1.378, 8.889], [2.906, 7.458, 12.274], [9.87, 7.387, 9.718], [3.731, 10.086, 17.064], [6.669, 6.852, 10.307], [6.799, 3.652, 13.608], [10.046, 5.717, 9.955], [1.24, 10.182, 11.689], [1.498, 8.148, 5.291], [10.365, 4.466, 8.878], [7.814, 1.116, 11.43], [6.758, 9.815, 5.66], [2.825, 8.132, 7.501], [6.314, 3.104, 9.729], [8.307, 6.558, 8.171], [2.994, 7.885, 5.894], [3.98, 8.137, 9.931], [2.915, 0.714, 10.065], [5.586, 4.113, 12.676], [8.932, 0.849, 6.71], [1.544, 4.301, 13.186], [9.318, 9.075, 5.392], [3.603, 5.219, 6.971], [0.397, 2.699, 6.963], [4.455, 2.186, 7.358], [5.073, 0.924, 6.521], [5.64, 3.519, 11.154], [0.521, 5.571, 11.23], [5.297, 2.321, 8.757], [10.45, 8.149, 7.5], [1.056, 3.74, 8.071], [5.518, 8.207, 12.102], [9.045, 8.014, 8.33], [8.076, 9.159, 7.752], [2.074, 5.693, 22.65], [5.369, 8.103, 14.984], [9.07, 5.693, 22.646], [8.857, 8.66, 17.221], [4.219, 7.569, 17.48], [3.568, 6.017, 18.586], [9.336, 7.017, 18.311], [7.27, 0.875, 18.606], [9.063, 2.884, 22.706], [2.069, 0.442, 22.656], [0.321, 1.734, 22.284], [0.325, 0.481, 20.7], [9.03, 3.201, 17.078], [9.077, 9.572, 21.186], [9.075, 0.444, 22.657], [0.32, 3.207, 20.897], [3.822, 6.983, 22.282], [8.962, 2.939, 15.087], [6.995, 7.636, 17.534], [5.572, 8.133, 22.709], [7.493, 5.966, 18.527], [5.568, 0.442, 22.642], [2.277, 8.693, 17.051], [7.33, 0.476, 20.7], [2.073, 4.32, 21.178], [9.083, 4.564, 19.103], [2.051, 4.529, 19.092], [7.171, 2.262, 17.053], [5.641, 3.559, 17.178], [5.6, 2.022, 19.0], [9.068, 4.318, 21.18], [7.308, 5.729, 20.7], [0.311, 5.684, 18.605], [3.917, 0.891, 18.625], [9.147, 1.816, 18.629], [5.565, 4.322, 21.182], [2.074, 2.885, 22.706], [0.299, 9.51, 17.078], [2.072, 8.135, 22.708], [8.934, 8.009, 15.223], [5.597, 9.938, 18.919], [5.42, 4.674, 15.605], [7.327, 8.453, 20.897], [2.034, 1.844, 18.737], [5.567, 5.691, 22.66], [9.09, 9.772, 19.053], [3.81, 0.474, 20.694], [0.31, 4.417, 17.054], [5.573, 9.564, 21.179], [5.565, 2.883, 22.706], [2.427, 7.172, 15.523], [3.823, 8.449, 20.889], [5.644, 0.179, 15.354], [3.817, 1.733, 22.276], [2.09, 3.234, 17.23], [3.819, 3.197, 20.881], [5.535, 4.991, 18.791], [7.321, 6.982, 22.284], [0.325, 8.453, 20.887], [0.327, 5.73, 20.695], [7.315, 3.203, 20.887], [0.342, 0.527, 18.566], [0.325, 6.986, 22.278], [2.074, 9.571, 21.18], [3.826, 5.726, 20.698], [5.61, 9.17, 16.754], [3.952, 2.387, 17.14], [1.786, 7.079, 18.338], [7.318, 1.736, 22.278], [9.077, 8.133, 22.709], [3.292, 4.923, 16.996], [7.637, 4.729, 17.051], [4.357, 6.35, 15.496], [5.726, 9.884, 13.59], [0.418, 1.799, 16.822], [1.718, 8.029, 13.806], [7.494, 10.096, 17.014], [4.119, 3.8, 13.293], [9.325, 4.42, 13.003], [10.326, 0.88, 13.508], [1.013, 0.907, 15.098], [2.057, 9.78, 19.02]]}, "structure_after_r2SCAN": {"cell_angstrom": [10.5, 10.5, 28.0], "elements": "Si Si O O O Si O Si Si O O Si O O Si O O O O O O Si O O Si Si Si Si O O O Si O O O O Si O Si O O O O O Si O O O Si O O Si O Si O O Si O O O Si O Si O O O O O Si O Si O O O O Hf O Hf O Hf O O Hf O Hf Hf O O Hf O O O Hf O Hf O Hf O O O Hf O Hf O Hf Hf O Hf O O O O O O O O O O O O Hf O O O O Hf Hf O O Hf O O O Hf Hf Hf O Hf O O Hf O O O In In O In O O O O In O", "tags": "0110110001000111101101101011110110011101111111001001001110100000110001002121111122221222211212122111112211122121112121212212121212222122211122111111111111", "positions_angstrom": [[5.265, 9.789, 6.346], [7.489, 5.781, 9.364], [0.003, 6.429, 13.624], [4.364, 3.748, 6.751], [8.586, 5.24, 10.421], [2.692, 3.114, 13.436], [2.082, 4.79, 7.402], [4.171, 7.804, 8.36], [0.012, 1.104, 7.073], [2.513, 1.802, 12.456], [4.382, 6.175, 8.079], [0.307, 8.926, 6.082], [2.952, 1.602, 7.556], [9.052, -0.012, 11.059], [9.232, 7.541, 13.595], [6.508, 0.318, 11.791], [5.678, 5.687, 12.499], [5.263, 8.869, 7.724], [8.446, 2.054, 12.365], [10.101, 8.598, 12.672], [6.665, 4.502, 8.872], [3.961, 8.331, 11.506], [1.774, 2.924, 9.291], [0.81, 10.486, 6.185], [10.164, 10.181, 12.198], [8.231, 9.89, 6.319], [0.326, 5.095, 12.676], [6.528, 6.911, 11.91], [2.05, 9.758, 14.803], [3.737, 9.896, 12.061], [0.596, 0.721, 8.571], [8.486, 3.186, 13.484], [2.223, 2.635, 14.901], [3.448, 6.298, 5.71], [4.139, 8.991, 5.42], [7.902, 7.166, 12.733], [2.581, 0.463, 11.587], [7.544, 2.0, 9.943], [2.056, 1.378, 8.889], [2.913, 7.404, 12.241], [9.855, 7.411, 9.714], [3.769, 10.231, 16.869], [6.645, 6.83, 10.281], [6.931, 3.651, 13.524], [10.054, 5.739, 9.937], [1.182, 10.176, 11.6], [1.498, 8.148, 5.291], [10.365, 4.466, 8.878], [7.815, 1.075, 11.283], [6.758, 9.815, 5.66], [2.825, 8.132, 7.501], [6.355, 3.088, 9.695], [8.307, 6.558, 8.171], [2.994, 7.885, 5.894], [3.959, 8.14, 9.911], [2.923, 0.678, 10.028], [5.65, 4.065, 12.66], [8.932, 0.849, 6.71], [1.691, 4.346, 13.071], [9.318, 9.075, 5.392], [3.603, 5.219, 6.971], [0.397, 2.699, 6.963], [4.455, 2.186, 7.358], [5.073, 0.924, 6.521], [5.732, 3.476, 11.137], [0.581, 5.626, 11.167], [5.297, 2.321, 8.757], [10.45, 8.149, 7.5], [1.056, 3.74, 8.071], [5.515, 8.191, 12.046], [9.045, 8.014, 8.33], [8.076, 9.159, 7.752], [2.13, 5.849, 22.424], [5.375, 8.245, 14.805], [9.126, 5.849, 22.421], [8.909, 8.819, 17.02], [4.266, 7.715, 17.272], [3.623, 6.153, 18.361], [9.399, 7.161, 18.066], [7.319, 1.046, 18.392], [9.119, 3.04, 22.48], [2.125, 0.598, 22.43], [0.377, 1.89, 22.058], [0.381, 0.637, 20.475], [9.103, 3.341, 16.903], [9.132, 9.728, 20.961], [9.131, 0.6, 22.432], [0.376, 3.363, 20.672], [3.878, 7.139, 22.056], [9.11, 2.886, 14.917], [7.054, 7.791, 17.325], [5.627, 8.289, 22.484], [7.56, 6.106, 18.284], [5.623, 0.598, 22.417], [2.328, 8.846, 16.849], [7.386, 0.632, 20.474], [2.129, 4.476, 20.953], [9.144, 4.707, 18.864], [2.11, 4.68, 18.863], [7.238, 2.436, 16.845], [5.697, 3.727, 16.926], [5.653, 2.182, 18.776], [9.123, 4.474, 20.955], [7.364, 5.885, 20.474], [0.375, 5.838, 18.378], [3.973, 1.06, 18.407], [9.181, 1.98, 18.465], [5.621, 4.478, 20.957], [2.13, 3.041, 22.481], [0.337, 9.743, 16.802], [2.128, 8.291, 22.482], [9.019, 8.097, 15.057], [5.646, 10.096, 18.698], [5.474, 4.834, 15.338], [7.382, 8.609, 20.672], [2.098, 1.996, 18.536], [5.623, 5.847, 22.435], [9.169, 9.912, 18.834], [3.866, 0.63, 20.469], [0.376, 4.58, 16.823], [5.628, 9.72, 20.953], [5.62, 3.039, 22.481], [2.422, 7.276, 15.375], [3.879, 8.605, 20.664], [5.699, 0.326, 15.206], [3.873, 1.889, 22.05], [2.14, 3.362, 17.014], [3.875, 3.353, 20.656], [5.6, 5.146, 18.538], [7.377, 7.138, 22.058], [0.381, 8.609, 20.662], [0.382, 5.886, 20.469], [7.37, 3.359, 20.662], [0.388, 0.689, 18.375], [0.381, 7.142, 22.052], [2.129, 9.727, 20.955], [3.882, 5.882, 20.472], [5.659, 9.321, 16.585], [4.014, 2.546, 16.923], [1.845, 7.226, 18.123], [7.373, 1.892, 22.052], [9.133, 8.289, 22.484], [3.364, 5.054, 16.767], [7.715, 4.895, 16.793], [4.359, 6.488, 15.274], [5.701, 9.97, 13.461], [0.436, 1.971, 16.687], [1.652, 8.089, 13.677], [7.556, 10.251, 16.82], [4.211, 3.604, 13.239], [9.468, 4.294, 12.801], [10.084, 0.553, 13.51], [0.855, 0.903, 15.004], [2.074, 9.92, 18.793]]}, "run_times": ["melt and quench of 2 cells with the learned potential PET-MAD, 64 runs (154 atoms): 1,990 to 5,156 s each on 4 vCPUs (AMD EPYC, Intel Xeon).", "r²SCAN relaxation, 127 runs (154 atoms): 94 to 569 s each on 16 vCPUs (AMD EPYC, Intel Xeon).", "HSE06 single point, 4 runs (154 atoms): 332 to 412 s each on 16 vCPUs (AMD EPYC)."]}